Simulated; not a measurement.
{"formula": "Cs2AgBiBr6", "space_group": "Fm-3m", "property": "relaxed structure and ground state", "method": {"name": "AM05", "program": "VASP 6.6.1", "in_general": "The crystal is relaxed with density functional theory in VASP, a plane-wave PAW code, using AM05, a GGA functional, with spin. DFT starts from a learned potential's guess (PET-MAD or PET-OMat) where that lies near the starting structure, and from the starting structure too where the guess goes far. A few collinear magnetic orders are tried wherever a moment survives, and the relaxation keeps the starting symmetry unless such an order lowers it. All this is at 0 K, for perfectly ordered crystals, without zero-point energy, spin–orbit coupling, a Hubbard U or long-range dispersion forces. VASP gives the energies, forces and stresses, and our own optimiser moves the atoms and the cell, with the stress corrected for the finite cutoff.", "caveats": ["Spin–orbit coupling, which is left out, may narrow or close this gap. In our tests on 266 insulators with bismuth, pooled over methods from PBE and r²SCAN to hybrids and G₀W₀, it took 0.45 eV off the gap in the median, and up to 1.7."]}, "values": {"volume_Å3_per_atom": 36.16, "density_g_per_cm3": 4.88, "formation_energy_eV_per_atom": -1.104, "band_gap_eV": 1.19, "least_direct_gap_eV": 2.25, "magnetic_order": "none"}, "structure": {"cell": {"a": 11.309}, "sites": [["Cs", "8c", 0.25, 0.25, 0.25], ["Ag", "4a", 0, 0, 0], ["Bi", "4b", 0.5, 0.5, 0.5], ["Br", "24e", 0.2474, 0, 0]], "relaxed_in": "AM05", "starting_structure": "a calculated one from the Materials Project", "before_relaxation": {"space_group": "Fm-3m", "cell": {"a": 11.488}, "sites": [["Cs", "8c", 0.25, 0.25, 0.25], ["Ag", "4a", 0, 0, 0], ["Bi", "4b", 0.5, 0.5, 0.5], ["Br", "24e", 0.2492, 0, 0]]}}, "notes_on_the_results": {"notes": ["Relaxed Cs₂AgBiBr₆: space group Fm-3m, 10 atoms in the primitive cell, 36.16 Å³ per atom, 4.88 g/cm³", "Neighbours: Cs has 12 Br at 4.00 Å [CsBr₁₂ cuboctahedron]. Ag has 6 Br at 2.80 Å [AgBr₆ octahedron]. Bi has 6 Br at 2.86 Å [BiBr₆ octahedron]. Br has 1 Ag at 2.80 Å, 1 Bi at 2.86 Å (Ag–Br–Bi 180°) and 4 Cs at 4.00 Å.", "Formation energy: −1.104 eV per atom, from bcc Cs (space group Im-3m), fcc Ag (space group Fm-3m), rhombohedral Bi (space group R-3m) and solid Br₂ (space group Cmce).", "Magnetism: no moments survive from a start with parallel spins.", "Band gap (AM05): 1.19 eV, indirect, from X to L. The least direct gap is 2.25 eV, at a point near k = (0.69, 0.5, 0.3). Spin–orbit coupling, which is left out, may narrow or close this gap. In our tests on 266 insulators with bismuth, pooled over methods from PBE and r²SCAN to hybrids and G₀W₀, it took 0.45 eV off the gap in the median, and up to 1.7. Here k is in the reciprocal axes of the conventional cell."]}, "run_times": {"this_calculation": ["VASP, AM05 single point (10 atoms, 16 k-points, spin-polarised, light settings): 32 s on 16 vCPUs (AMD EPYC).", "The learned potential PET-OMat, finite-difference Hessian to precondition DFT's relaxation, 2 runs (10 atoms): 10 to 12 s each on 4 vCPUs (AMD EPYC).", "VASP, AM05 relaxation, 2 runs (10 atoms, 3 steps): 72 s (16 k-points) and 89 s (4×4×4 k-mesh) on 16 vCPUs (AMD EPYC).", "VASP, AM05 single point with band energies (10 atoms, 3×3×3 k-mesh, bands at 82 k-points): 2.5 min on 16 vCPUs (AMD EPYC).", "Together these used 92 vCPU-minutes."]}}